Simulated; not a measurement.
{"material": "amorphous Zn₇₀Ga₁₅Si₁₅ oxide", "family": "amorphous oxide semiconductors", "design": {"base": "Zn", "second": "Ga", "second_percent": 15, "third": "Si", "third_percent": 15, "fourth": null, "fourth_percent": 0}, "nominal_atomic_percent": {"Ga": 6.74, "O": 55.06, "Si": 6.74, "Zn": 31.46}, "method": "One cell of this glass, which learned potentials quenched from the melt and DFT then relaxed. One cell's values scatter about the glass's. Springs kept the hot anions from pairing. So fast a quench leaves more disorder than a real glass has, and the composition may really crystallise or unmix. VASP then calculated the cells in r²SCAN+rVV10 at one k-point, without spin. A cell counts as relaxed if no force is over 0.15 eV/Å. A learned potential proposes how the ions follow a strain or a field, and directions in which it slides are pinned. That can leave one cell's modulus a fifth too high. The moduli are Voigt's averages, an upper bound. Neighbours are counted within 1.32 times the cation's usual distance to its three nearest anions, and their means are over the cations. The mean bond length averages each kind of bond's median. The formation energy is from the elements' crystals and molecules, whose runs had their own cutoff and k-meshes, with no correction. The electrons' responses are plain r²SCAN's. The spectrum is of independent electrons on a finer mesh, with the empty bands raised by HSE06's shift. Tauc's line is fitted where α is 30,000 to 200,000 per cm, and no gap is given where it ends well below the cells' lowest transitions. The index is at 633 nm, from ε∞ in a finite field, with that spectrum's dispersion.", "check_against_measurements": {"summary": "Against measurements on dense films and bulk glasses of oxides and oxynitrides, this method's mean error, and its root-mean-square error in a change, were: density 1% low and 5% (45 cases); Young's modulus 18% low and 21% (29 cases); index 1% high and 3% (34 cases); dielectric constant κ 3% low and 37% (76 cases); Tauc gap 13% low and 23% (31 cases, and 1 with no value). Over amorphous materials of all sorts, they were 1% high and 2% for 50 bond lengths, and 1% high and 13% for 53 coordination numbers. No formation energy or thermal conductivity was compared.", "properties": {"density": {"bar": "met", "least_change_taken_as_resolved": "12%"}, "Young's modulus": {"bar": "missed, with an error in a change of 21% (23% among films), against a bar of 11% and 64% for predicting no change", "least_change_taken_as_resolved": "26%"}, "refractive index": {"bar": "missed, with an error in a change of 4.1% among films, against a bar of 3.5% and 19% for predicting no change", "least_change_taken_as_resolved": "7%"}, "dielectric constant κ": {"bar": "missed, with an error in a change of 37% (45% among films), against a bar of 15% and 90% for predicting no change", "least_change_taken_as_resolved": "57%"}, "mean bond length": {"bar": "missed, with an error in a change of 2.7% among films, against a bar of 2% and 22% for predicting no change", "least_change_taken_as_resolved": "4%"}, "mean coordination number": {"bar": "missed, with an error in a change of 13% (15% among films), against a bar of 10% and 69% for predicting no change", "least_change_taken_as_resolved": "17%"}}}, "atoms_in_the_cell": {"Ga": 6, "O": 54, "Si": 7, "Zn": 31}, "density_g_per_cm3": 4.908, "youngs_modulus_gpa": 86.418, "mean_coordination": 4.091, "mean_bond_length_angstrom": 1.905, "formation_energy_ev_per_atom": -1.91, "bulk_modulus_gpa": 84.021, "shear_modulus_gpa": 32.523, "failures": [], "structure_from_the_learned_potential": {"cubic_cell_side_angstrom": 10.616, "positions_angstrom": {"Ga": [[5.881, 10.452, 8.752], [10.226, 6.572, 1.986], [2.876, 7.215, 6.463], [8.016, 2.466, 4.318], [4.126, 10.298, 3.424], [2.557, 4.317, 1.943]], "O": [[5.209, 0.662, 2.418], [2.911, 0.929, 0.588], [10.222, 10.422, 6.802], [1.033, 7.459, 2.986], [5.704, 9.447, 10.228], [4.186, 7.379, 5.19], [7.114, 1.215, 5.246], [10.347, 7.854, 0.587], [4.873, 4.043, 8.583], [7.996, 9.891, 2.088], [1.927, 2.071, 8.929], [0.713, 4.332, 8.603], [10.44, 5.226, 3.406], [9.688, 8.765, 4.734], [4.604, 0.01, 5.207], [5.857, 6.255, 3.372], [9.71, 5.229, 0.575], [1.756, 7.043, 9.225], [7.416, 0.792, 8.47], [8.422, 6.422, 6.224], [8.724, 2.469, 2.466], [7.959, 4.058, 8.588], [1.127, 6.579, 6.026], [10.003, 2.405, 10.02], [0.437, 10.57, 2.097], [1.486, 10.165, 9.545], [6.621, 9.269, 7.405], [3.876, 2.621, 6.056], [4.708, 8.537, 2.895], [1.077, 3.154, 2.121], [6.678, 4.645, 0.792], [1.509, 3.66, 5.335], [3.157, 5.122, 3.491], [8.643, 3.971, 5.114], [4.247, 6.474, 10.355], [5.78, 4.77, 6.121], [2.511, 8.834, 7.143], [2.438, 9.677, 3.857], [5.672, 6.589, 7.975], [9.995, 1.652, 4.74], [3.912, 3.576, 1.01], [9.642, 8.36, 8.235], [2.958, 1.91, 3.721], [10.381, 2.331, 7.344], [4.05, 0.698, 8.756], [1.678, 1.141, 5.934], [2.69, 8.327, 0.758], [6.525, 1.747, 0.318], [7.383, 7.05, 10.479], [6.627, 8.355, 4.764], [6.213, 3.202, 3.63], [1.957, 5.703, 0.791], [8.508, 6.868, 2.761], [3.358, 5.554, 7.117]], "Si": [[0.378, 2.744, 8.79], [2.521, 2.395, 5.192], [2.709, 6.929, 10.561], [5.332, 7.605, 4.085], [0.001, 1.205, 6.183], [2.594, 0.705, 9.641], [4.944, 5.227, 7.435]], "Zn": [[8.004, 5.22, 10.038], [8.949, 7.92, 9.955], [6.844, 3.003, 1.789], [0.976, 9.323, 0.672], [8.734, 5.777, 4.37], [6.456, 10.402, 1.132], [6.464, 10.128, 5.666], [2.813, 10.096, 5.81], [0.516, 9.29, 3.679], [1.444, 4.835, 6.921], [8.605, 10.077, 7.728], [6.896, 7.446, 6.72], [6.967, 6.312, 1.741], [5.294, 1.877, 4.739], [2.837, 7.959, 2.654], [7.81, 4.527, 6.772], [3.951, 2.496, 7.973], [4.607, 1.83, 1.012], [1.795, 1.335, 2.209], [10.6, 3.405, 3.989], [8.232, 8.677, 3.518], [1.496, 5.916, 4.182], [10.027, 3.387, 1.13], [9.957, 7.67, 6.281], [5.016, 4.687, 4.202], [9.266, 0.624, 2.213], [5.68, 7.606, 9.702], [4.96, 4.648, 10.469], [0.972, 8.748, 8.326], [7.742, 2.372, 9.455], [0.479, 5.718, 9.937]]}}, "structure_relaxed_by_dft": {"cubic_cell_side_angstrom": 10.586, "positions_angstrom": {"Ga": [[5.863, 10.426, 8.721], [10.21, 6.549, 1.965], [2.878, 7.191, 6.488], [8.012, 2.438, 4.317], [4.116, 10.316, 3.43], [2.538, 4.311, 1.935]], "O": [[5.23, 0.682, 2.419], [2.917, 0.896, 0.581], [10.262, 10.349, 6.826], [1.026, 7.458, 2.982], [5.649, 9.428, 10.204], [4.181, 7.36, 5.193], [7.13, 1.222, 5.323], [10.302, 7.841, 0.571], [4.886, 4.006, 8.56], [7.995, 9.847, 2.042], [1.928, 2.082, 8.905], [0.687, 4.321, 8.569], [10.427, 5.21, 3.379], [9.637, 8.775, 4.738], [4.612, 0.035, 5.216], [5.824, 6.242, 3.35], [9.658, 5.223, 0.557], [1.735, 7.027, 9.17], [7.426, 0.774, 8.469], [8.402, 6.387, 6.194], [8.709, 2.467, 2.464], [7.972, 4.045, 8.561], [1.125, 6.573, 6.02], [9.976, 2.373, 10.002], [0.437, 10.543, 2.09], [1.438, 10.16, 9.506], [6.605, 9.231, 7.387], [3.865, 2.642, 6.037], [4.694, 8.543, 2.889], [1.065, 3.137, 2.12], [6.657, 4.626, 0.799], [1.487, 3.647, 5.311], [3.156, 5.107, 3.489], [8.675, 3.944, 5.096], [4.212, 6.44, 10.318], [5.791, 4.731, 6.096], [2.541, 8.819, 7.173], [2.433, 9.66, 3.872], [5.654, 6.561, 7.943], [9.982, 1.589, 4.725], [3.874, 3.55, 0.982], [9.583, 8.308, 8.212], [2.958, 1.894, 3.701], [10.339, 2.297, 7.323], [4.029, 0.681, 8.704], [1.698, 1.141, 5.932], [2.677, 8.32, 0.732], [6.51, 1.744, 0.308], [7.316, 7.041, 10.449], [6.618, 8.328, 4.742], [6.219, 3.185, 3.645], [1.911, 5.706, 0.798], [8.482, 6.837, 2.741], [3.354, 5.503, 7.098]], "Si": [[0.366, 2.732, 8.764], [2.515, 2.396, 5.168], [2.677, 6.911, 10.516], [5.308, 7.593, 4.069], [0.024, 1.168, 6.172], [2.585, 0.693, 9.602], [4.945, 5.186, 7.408]], "Zn": [[7.952, 5.222, 10.002], [8.874, 7.936, 9.949], [6.824, 2.988, 1.796], [0.956, 9.308, 0.66], [8.712, 5.748, 4.342], [6.43, 10.358, 1.126], [6.47, 10.086, 5.638], [2.837, 10.066, 5.832], [0.513, 9.286, 3.694], [1.437, 4.812, 6.894], [8.596, 10.036, 7.71], [6.881, 7.417, 6.691], [6.923, 6.313, 1.726], [5.315, 1.901, 4.812], [2.823, 7.975, 2.63], [7.822, 4.5, 6.748], [3.894, 2.504, 7.953], [4.603, 1.817, 0.998], [1.798, 1.329, 2.186], [10.559, 3.38, 3.969], [8.211, 8.642, 3.486], [1.5, 5.912, 4.172], [9.999, 3.396, 1.12], [9.923, 7.637, 6.256], [5.003, 4.671, 4.193], [9.245, 0.629, 2.187], [5.617, 7.6, 9.656], [4.95, 4.63, 10.441], [0.928, 8.766, 8.267], [7.73, 2.371, 9.43], [0.424, 5.732, 9.867]]}}, "run_times": ["melt and quench on the learned potential PET-MAD-S 1.6 (with VASP's single points, to correct its pressure), 6 runs (98 to 102 atoms): 2,524 to 4,650 s each on 16 vCPUs (AMD EPYC, Intel Xeon).", "r²SCAN+rVV10 relaxation in VASP, 6 runs (98 to 102 atoms): 637 to 2,283 s each on 16 vCPUs (AMD EPYC, Intel Xeon).", "r²SCAN response to a field in VASP, 4 runs (98 to 102 atoms): 1,376 to 3,327 s each on 16 vCPUs (AMD EPYC, Intel Xeon).", "r²SCAN+rVV10 force constants in VASP, 4 runs (98 to 102 atoms): 1,437 to 2,180 s each on 16 vCPUs (AMD EPYC, Intel Xeon).", "r²SCAN+rVV10 elastic constants in VASP, 6 runs (98 to 102 atoms): 2,015 to 3,743 s each on 16 vCPUs (AMD EPYC, Intel Xeon).", "HSE06 levels in VASP, 4 runs (98 to 102 atoms): 226 to 558 s each on 16 vCPUs (AMD EPYC, Intel Xeon).", "r²SCAN optical spectrum in VASP, 4 runs (98 to 102 atoms): 1,911 to 3,365 s each on 16 vCPUs (AMD EPYC, Intel Xeon)."]}